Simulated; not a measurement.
{"formula": "CoNi14Cu", "space_group": "Amm2", "property": "magnetocrystalline anisotropy and orbital moments", "method": {"name": "r²SCAN with spin–orbit coupling, in the projected form, by second variation, summed by tetrahedra, without the spins' canting", "program": "dft", "known_error": "On 20 ferromagnetic metals in our tests, given their measured structures and orders, it had the measured easy direction for 16 and the anisotropy constant within a factor of two for 10, but another order can reverse its sign. r²SCAN has no unique form for spins that can tilt. On 60 random magnets with small cells, in the DFT code but with smearing, older PAW data and coarser k-meshes, the spin–orbit part in its multicollinear form, which we trust less, differed from the projected form's by a median of 21%, and had the other sign for 6."}, "notes": ["The anisotropy is for 0 K, and includes the dipolar energy. We haven't tested the orbital moments against measurements.", "An element's sites are numbered as they come in the structure.", "The remaining notes are on the crystal's structure and ground state.", "r²SCAN puts the magnetic metals Cr, Fe and Co too low in energy beside many of their compounds, so one that has been made can seem unstable, most of all where that element is among its competing phases.", "r²SCAN can give a metal moments that are too large, or that the real one lacks, and can choose the wrong order."], "caution": "Some of these results are doubtful; see the notes after them.", "structure": {"cell": {"a": 8.073, "b": 4.941, "c": 8.514}, "sites": [["Co", "2a", 0, 0, 0], ["Ni", "2b", 0.5, 0, 0.1639], ["Ni", "2b", 0.5, 0, 0.6634], ["Ni", "4c", 0.2488, 0, 0.8324], ["Ni", "4c", 0.251, 0, 0.3311], ["Ni", "4d", 0, 0.2489, 0.7491], ["Ni", "4e", 0.5, 0.2495, 0.9134], ["Ni", "8f", 0.2501, 0.2495, 0.0817], ["Cu", "2a", 0, 0, 0.4987]], "relaxed_in": "r²SCAN", "starting_structure": "a calculated one from the Alexandria database"}, "values": {"anisotropy_constant_MJ_per_m3": 0.025, "anisotropy_energy_meV_per_magnetic_atom": 0.0018, "easy_axis": "c", "hard_axis": "a", "direction_is_clear_of_the_k_point_error": false, "spin_magnetisation_T": 0.84, "orbital_moments_μB": {"spins along c": {"Co": 0.08, "Ni1": 0.059, "Ni2": 0.051, "Ni3": 0.052, "Ni4": 0.056, "Ni5": 0.046, "Ni6": 0.049, "Ni7": 0.054, "Cu": 0.003}, "spins along b": {"Co": 0.076, "Ni1": 0.055, "Ni2": 0.055, "Ni3": 0.054, "Ni4": 0.054, "Ni5": 0.048, "Ni6": 0.047, "Ni7": 0.052, "Cu": 0.002}}}, "ground_state": {"method": "r²SCAN", "program": "dft", "energy_above_hull_meV_per_atom": 37, "magnetic_order": "ferromagnetic"}, "notes_on_the_results": {"notes": ["Spin–orbit coupling is added to the collinear state by second variation. In r²SCAN the spin moments within atomic spheres are Co 2.05, Ni1 0.83, Ni2 0.78, Ni3 0.82, Ni4 0.81, Ni5 0.76, Ni6 0.82, Ni7 0.80 μB. The magnetic atoms are taken to be those of Co, Ni1, Ni2, Ni3, Ni4, Ni5, Ni6 and Ni7.", "The easiest direction comes out as c. Spins along b cost 0.0018 meV per magnetic atom more, and along a, the hardest, 0.0038. The barrier between the first two is K = 0.025 MJ/m³, to within about 0.050 from the k-points and how they are summed. K is too near its error, so which direction is easier isn't settled.", "In meV per magnetic atom, the energy along b less that along c is made of −0.0061 from spin–orbit coupling in second variation with smearing, +0.0068 from removing the smearing and +0.0011 from the dipolar fields between the atoms (without a sample's shape). Half the change in each element's spin–orbit energy is Co −0.0004, Ni −0.0049, Cu −0.0011. That splits what two elements cause together equally between them, and would add up to the first part if second order were exact. The shares leave out what removing the smearing adds, so they are at best a rough guide to which element causes the anisotropy.", "Orbital moments are means over a site's atoms, projected on orthogonalised (Löwdin) atomic orbitals, in second variation, and positive where parallel to the atom's spin.", "The anisotropy field 2|K|/M would be 0.076 T and the hardness 0.21, but no field, magnetic hardness or energy product is given as a value, since K's sign isn't settled.", "The dipolar part is summed over the spin density of the run without spin–orbit coupling. It leaves out each atom's field on itself, taking an atom to be all the points that lie nearest to it. With touching spheres as the atoms, it would be +0.0010 meV per magnetic atom, in place of +0.0011.", "In its projected form, r²SCAN sees the spin density only along the direction that is being tested, so a tilt of the spins away from that direction has no exchange field. Symmetry lets the spins cant when they lie along some of these directions. The projected form leaves out the energy of that canting, which can exceed the whole anisotropy, and reverse its sign.", "The finest k-mesh has 6,912 points. The directions' energies are summed on it by tetrahedra, which have no smearing but converge more slowly with the k-mesh. The density, the spin and orbital moments and the elements' shares have a Gaussian smearing of 0.1 eV. The PAW data and the cutoff, of 561 eV, are the defaults of the DFT code."]}, "run_times": {"this_property": ["r²SCAN single point (16 atoms, 256 k-points, spin-polarised): 80 s on 8 vCPUs (Intel Xeon).", "NumPy and SciPy, dipolar sum over the spin density: 7 s on 8 vCPUs (Intel Xeon).", "r²SCAN single point with force-theorem magnetic anisotropy, continued from the converged state, 2 runs (16 atoms, 256 k-points, spin-polarised): 11 min (2,048-point k-mesh for the non-self-consistent bands) and 29 min (6,912-point k-mesh for the non-self-consistent bands) on 8 vCPUs (Intel Xeon).", "Together these used 5.5 vCPU-hours."]}}